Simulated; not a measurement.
{"formula": "Ca5NbN5", "space_group": "Cm", "property": "orbital make-up of the electronic states", "method": {"name": "r²SCAN, with Löwdin's projections of the states", "program": "our DFT code", "known_error": "In our tests on 61 crystals, our DFT code and VASP agreed within 0.05 eV on a centre and 1 point on a share nine times in ten, but another choice of orbitals often changes a share by 10 to 60% of itself, and typically moves a centre by 0.1 eV, or by 0.3 for an early metal's d and 0.7 for a metal's p."}, "notes": ["Our DFT code projects the states on free atoms' orbitals, made orthogonal by Löwdin's method, and our own script averages over energy, so counts and shares are approximate.", "A shell's centre is the mean energy of the middle 80% of its filled states, over all its element's atoms, and its marks are the means around their 10% and 90% points. Its count includes its share of the bonds, so a formally empty shell has one too.", "What a shell has below the lowest energy that is counted, as in the 2s bands of N, O and F, is left out, so its count can be short.", "Energies are from the valence-band top, and states are counted down to −12 eV. A shell may have gaps between its marks, so its centre is a mean and needn't be a level. Weight in a distant band can pull a mark far out, and the centre too.", "The shares of the highest filled and the lowest empty state are means over any states that are degenerate with them. Those within 0.3 eV can differ, since a flatter band nearby can outweigh that state.", "The empty d shell of Ca is projected on for the shares, and not for the counts.", "The d shell of Ca is wide enough to take in part of the neighbours' states, so its weight in the filled states can be too high."], "caution": "Some of these results are doubtful; see the notes after them.", "structure": {"cell": {"a": 11.963, "b": 6.936, "c": 8.788, "beta": 100.24}, "sites": [["Ca", "2a", 0, 0, 0], ["Ca", "2a", 0.0966, 0, 0.6746], ["Ca", "2a", 0.3665, 0, 0.3343], ["Ca", "2a", 0.5064, 0, 0.0434], ["Ca", "4b", 0.1226, 0.2413, 0.3493], ["Ca", "4b", 0.2376, 0.2552, 0.0173], ["Ca", "4b", 0.3622, 0.261, 0.6572], ["Nb", "2a", 0.6081, 0, 0.7299], ["Nb", "2a", 0.871, 0, 0.2797], ["N", "2a", 0.1835, 0, 0.1551], ["N", "2a", 0.2468, 0, 0.541], ["N", "2a", 0.5573, 0, 0.5103], ["N", "2a", 0.7035, 0, 0.2029], ["N", "2a", 0.7745, 0, 0.8067], ["N", "2a", 0.9256, 0, 0.4987], ["N", "4b", 0.0487, 0.2764, 0.833], ["N", "4b", 0.4276, 0.2741, 0.1816]], "relaxed_in": "r²SCAN", "starting_structure": "a calculated one from the Materials Project"}, "values": {"filled_shells": {"Nb 4d": {"electrons_per_atom": 3.1, "centre_eV": -2.93, "lower_mark_eV": -3.4, "upper_mark_eV": -2.2}, "N 2p": {"electrons_per_atom": 4.6, "centre_eV": -1.67, "lower_mark_eV": -3.1, "upper_mark_eV": -0.4}}, "shares_within_0.3_eV_of_the_valence_band_top_percent": {"N 2p": 76, "Ca 3d": 18, "Nb 4d": 1, "the rest": 5}, "shares_within_0.3_eV_of_the_conduction_band_bottom_percent": {"Ca 3d": 39, "N 2p": 11, "Nb 4d": 3, "the rest": 46}, "shares_of_the_highest_filled_state_percent": {"N 2p": 81, "Ca 3d": 14, "Nb 4d": 1, "the rest": 4}, "shares_of_the_lowest_empty_state_percent": {"Ca 3d": 34, "N 2p": 7, "Nb 4d": 3, "the rest": 56}}, "ground_state": {"method": "r²SCAN", "program": "our DFT code", "energy_above_hull_meV_per_atom": 18, "magnetic_order": "none"}, "notes_on_the_results": {"notes": ["The rest of the states lies in shells that aren't named, such as most elements' outer s, or in no orbital, as between the atoms. At the conduction-band bottom it is so large that the named shells are a poor description. Most metals' empty p shells aren't projected on, so their neighbours' counts and shares take in part of that weight.", "The remaining notes are on the crystal's structure and ground state.", "The crystal lies 18 meV per atom above another structure of this formula, one built by analogy with a form of Sr₅NbN₅, in space group Pbcm.", "At its size, the gap in r²SCAN is typically 20 to 40% too narrow, by our tests, and can be under half the real one."]}, "run_times": {"this_property": ["Our DFT code, r²SCAN single point with density of states, 2 runs (22 atoms, 75 k-points, 700-point k-mesh for the density of states): 1.9 min each on 16 vCPUs (AMD EPYC).", "Of these, the runs added for the analysis of the shells (methods run: r²SCAN) used 31 vCPU-minutes.", "Of these, the runs added for the analysis of the band edges (methods run: r²SCAN) used 30 vCPU-minutes.", "A calculation may also rest on runs that weren't added for it."]}}